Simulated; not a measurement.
{"formula": "C10H14CdN4O4", "space_group": "P-1", "property": "refractive index and optical absorption", "method": {"name": "r²SCAN+rVV10 by independent particles, moved to HSE06's gap, without excitons, local fields, phonons or spin–orbit coupling", "program": "dft", "known_error": "In our tests on 54 crystals with direct gaps over 1.2 eV, it missed the refractive index measured below the gap by 3% on average, while Abbe numbers were about a quarter too high, and absorption near the edge was often only half the measured."}, "notes": ["Local fields would lower the index and the absorption most for light polarised perpendicular to its chains.", "Coordinates of k are in the reciprocal axes of the conventional cell.", "The remaining notes are on the crystal's structure and ground state.", "The gap in r²SCAN+rVV10 is typically 20 to 30% too narrow, by our tests."], "structure": {"cell": {"a": 5.13, "b": 7.584, "c": 8.948, "alpha": 67.68, "beta": 89.49, "gamma": 73.84}, "sites": [["Cd", "1a", 0, 0, 0], ["C", "2i", -0.0058, 0.6474, 0.6953], ["C", "2i", 0.0896, 0.7784, 0.7394], ["C", "2i", 0.2041, 0.3964, 0.2026], ["C", "2i", 0.4417, 0.7821, 0.3828], ["C", "2i", 0.4262, 0.1933, 0.7724], ["O", "2i", 0.1981, 0.1615, 0.7783], ["O", "2i", 0.4507, 0.7899, 0.1129], ["N", "2i", 0.041, 0.1883, 0.1397], ["N", "2i", 0.2195, 0.2948, 0.1069], ["H", "2i", 0.058, 0.5924, 0.6022], ["H", "2i", 0.2404, 0.8531, 0.6898], ["H", "2i", 0.2346, 0.7749, 0.3703], ["H", "2i", 0.328, 0.4944, 0.19], ["H", "2i", 0.3488, 0.2807, 0.0192], ["H", "2i", 0.4406, 0.9055, 0.4175], ["H", "2i", 0.4333, 0.354, 0.5199]], "relaxed_in": "r²SCAN+rVV10", "starting_structure": "a measured one from the Crystallography Open Database"}, "values": {"refractive_index_at_long_wavelengths": 1.67, "electronic_permittivity": 2.78, "refractive_index_at_589_nm": 1.69, "refractive_index_at_589_nm_by_polarisation": {"at 56° from b": 1.52, "at 30° from c": 1.75, "at 38° from a": 1.78}, "birefringence_at_long_wavelengths": 0.24, "birefringence_at_589_nm": 0.257, "abbe_number": 42, "onset_of_direct_absorption_at_1_per_μm_eV": 6.02, "onset_above_band_gap_eV": 0.03, "onset_of_direct_absorption_at_10_per_μm_eV": 6.24, "direct_absorption_at_589_nm_per_μm": 0, "efficiency_of_an_ideal_solar_cell_0.5_μm_thick_by_direct_absorption_percent": 0.0}, "ground_state": {"method": "r²SCAN+rVV10", "program": "dft", "energy_above_hull_meV_per_atom": 172, "magnetic_order": "none"}, "notes_on_the_results": {"notes": ["Every transition is moved up by 0.98 eV, which makes the least direct gap 6.02 eV, as in HSE06. The band gap in HSE06 is 5.99 eV, and without phonons nothing is absorbed between the two.", "The transition across r²SCAN+rVV10's least direct gap, at a point near k = (0.04, 0.35, 0.15), is weak: its Kane energy 2|p|²/m is 0.22 eV, as a mean over polarisations. The first transition at that point whose mean Kane energy is 1 eV or more lies 0.73 eV higher.", "Some polarisation reaches 1 per μm at 6.02 eV, and at 6.15 eV all of them do, a spread of 0.13 eV. The first polarisation lies at 35° from a and the last at 53° from a, 86° apart.", "Up to 13 eV, the mean ε₂, smoothed, has peaks of 3.6 at 6.8 eV, 3.1 at 7.8 eV and 1.8 at 10.3 eV.", "The onsets share the error of HSE06's gap. In our tests on crystals other than halides to which it gave 4 to 6 eV, HSE06 missed 14 measured band gaps by 0.4 eV on average, nearly always too narrow, and 28 edges of absorption by as much, either way.", "The remaining notes are on the crystal's structure and ground state.", "Its volume ends 8% smaller than in the measured structure from which it began. The calculation leaves out thermal and zero-point expansion."]}, "run_times": {"this_property": ["HSE06 single point with band energies (33 atoms, 24 k-points, bands at 5 k-points): 24 s on 16 vCPUs (AMD EPYC).", "r²SCAN+rVV10 single point with independent-particle optics, 2 runs (33 atoms, 64 k-points): 25 s (1 k-point for the optics, 53 empty bands) and 2.7 min (77 empty bands) on 16 vCPUs (AMD EPYC).", "Together these used 56 vCPU-minutes."]}}